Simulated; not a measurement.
{"material": "amorphous Ta₀.₇Ho₀.₃O₂.₂ on GaN", "family": "amorphous insulators on GaN and silicon carbide", "design": {"channel": "GaN", "host": "Ta", "guest": "Ho", "share": 0.3, "nitrogen": 0}, "what": "one cell of amorphous Ta₀.₇Ho₀.₃O₂.₂", "formula": "Ho9Ta21O66", "method": "Quenched from the melt with the learned potential PET-MAD, which also gave the vibrations, and relaxed with its cell in r²SCAN (our DFT code). The gap with vibrations is from one snapshot, so its difference from the gap at rest is noisy. A gap is at Γ. It passes over one filled level for every 20 anions, and up to as many empty ones that are spread over fewer than ten atoms. The optical permittivity is from r²SCAN in VASP.", "check_against_measurements": {"summary": "Barriers for holes were compared with 18 photoemission values from three groups, mostly of simple oxides on GaN. A change of insulator within one group's values was 0.63 eV off, against 1.03 eV for predicting no change, but among the metal oxides alone it was hardly better than predicting no change. Barriers for electrons failed the same check (1.6 eV off, no better than no change), and oxynitrides, the interface's own dipole and the other properties are unchecked.", "properties": {"barrier for holes": {"bar": "missed, with an error in a change of 0.63 eV, where 0.5 was allowed and predicting no change gives 1.03", "least_change_taken_as_resolved": "0.65 eV"}}, "failed": {"barrier for electrons": "an error in a change of 1.63 eV, against a bar of 0.50 and 1.60 for predicting no change"}}, "known_limit": "Against 12 measured cases on GaN and SiC, ten of this method's conduction edges were within about 0.8 eV, as often high as low. MgO's was about 3 eV too low, and that of an oxide of Al and Ti 1.5 eV too high. So a change in the barrier for electrons between insulators was no better than predicting none. Where our DFT code holds a lanthanide's 4f shell in the core, it uses pslibrary's PAW files with an added f projector. That projector was set by agreement with VASP, so a repeat in VASP isn't wholly independent.", "caveats": ["The learned potential treated Ho as Y. DFT has Ho with its 4f shell in the core, so the edges leave out any 4f levels.", "By our own rule, a cell is partly crystallised if its cations' strongest Bragg peak is over half a perfect crystal's. Glassy ones have 0.15 to 0.4 of it, and some lie between.", "The hybrid's gaps of these glasses can miss those of real films by about 2 eV either way. Silica's is 9.9 eV against a measured 8.9 (Afanas'ev and Stesmans, 2000), and MgO's barriers on GaN are 2.3 eV for holes and 0.1 for electrons, against a measured 1.2 and 2.8 (Supardan and colleagues, 2019)."], "quench_ps": 14.4, "partly_crystallised": false, "density_g_cm3": 7.365, "optical_permittivity_zz": 3.812, "gap_ev": {"r2scan": 4.096, "hse06": 5.187, "dielectric_dependent_pbe0": 6.071, "dielectric_dependent_pbe0_with_vibrations": 5.797}, "cations": {"Ho": {"anions_around": 6.889, "median_bond_angstrom": 2.303}, "Ta": {"anions_around": 5.619, "median_bond_angstrom": 1.961}}, "largest_force_left_ev_angstrom": 0.041, "structure_from_learned_potential": {"lattice_angstrom": [[11.314, 0.0, 0.0], [0.0, 11.314, 0.0], [0.0, 0.0, 11.314]], "sites_fractional": [["Ta", 0.6302, 0.1992, 0.9219], ["O", 0.0588, 0.619, 0.3522], ["Ta", 0.8522, 0.5982, 0.5892], ["O", 0.6862, 0.7559, 0.0301], ["O", 0.8429, 0.3347, 0.041], ["O", 0.2132, 0.5296, 0.8701], ["Ta", 0.7859, 0.2896, 0.6937], ["Ho", 0.741, 0.7126, 0.846], ["Ta", 0.7713, 0.7912, 0.159], ["Ta", 0.8302, 0.5, 0.0525], ["Ta", 0.3786, 0.6475, 0.1796], ["Ta", 0.1504, 0.9347, 0.8405], ["Ta", 0.212, 0.2289, 0.3122], ["O", 0.6185, 0.3645, 0.3487], ["O", 0.008, 0.9534, 0.4627], ["O", 0.2302, 0.5725, 0.1731], ["O", 0.7169, 0.09, 0.0169], ["O", 0.0839, 0.7988, 0.2174], ["Ho", 0.8953, 0.8925, 0.6484], ["O", 0.6811, 0.9174, 0.2416], ["O", 0.7722, 0.5475, 0.4516], ["O", 0.6955, 0.6939, 0.2825], ["O", 0.6812, 0.3399, 0.8291], ["O", 0.5961, 0.4763, 0.6716], ["O", 0.1463, 0.3797, 0.5837], ["O", 0.7754, 0.9032, 0.8142], ["Ta", 0.0944, 0.2696, 0.6917], ["O", 0.4012, 0.6993, 0.6264], ["O", 0.7632, 0.952, 0.4946], ["Ta", 0.5621, 0.4767, 0.847], ["O", 0.8371, 0.4539, 0.6776], ["O", 0.2621, 0.2711, 0.7756], ["O", 0.8688, 0.121, 0.2536], ["O", 0.8871, 0.6602, 0.1497], ["O", 0.5001, 0.8516, 0.4572], ["Ta", 0.3922, 0.1519, 0.7689], ["O", 0.3718, 0.2241, 0.3114], ["O", 0.0276, 0.5692, 0.5795], ["O", 0.509, 0.5513, 0.2184], ["O", 0.681, 0.5131, 0.9655], ["Ta", 0.3579, 0.7817, 0.4845], ["O", 0.3926, 0.4982, 0.7485], ["O", 0.8847, 0.5867, 0.917], ["O", 0.138, 0.9477, 0.9993], ["Ho", 0.0191, 0.9966, 0.1491], ["O", 0.197, 0.7761, 0.8241], ["O", 0.5454, 0.6007, 0.4566], ["Ho", 0.3624, 0.674, 0.8519], ["O", 0.1524, 0.3817, 0.3523], ["O", 0.9608, 0.1152, 0.0051], ["Ta", 0.1386, 0.5125, 0.4644], ["O", 0.9369, 0.233, 0.6393], ["O", 0.3177, 0.9301, 0.5612], ["O", 0.0843, 0.6928, 0.0055], ["O", 0.9854, 0.9884, 0.8156], ["O", 0.2353, 0.326, 0.0215], ["O", 0.1785, 0.1122, 0.4202], ["Ta", 0.6414, 0.526, 0.3266], ["O", 0.2797, 0.5885, 0.4826], ["O", 0.9159, 0.7119, 0.7239], ["O", 0.0458, 0.332, 0.8363], ["O", 0.8991, 0.7446, 0.4857], ["Ta", 0.0198, 0.7984, 0.3784], ["O", 0.0076, 0.4773, 0.1029], ["Ta", 0.0697, 0.6333, 0.1499], ["Ta", 0.3062, 0.3957, 0.897], ["O", 0.6855, 0.2486, 0.5802], ["O", 0.7518, 0.4699, 0.204], ["Ho", 0.0514, 0.6238, 0.8287], ["O", 0.721, 0.7004, 0.6343], ["O", 0.3619, 0.7443, 0.3093], ["Ho", 0.6687, 0.7737, 0.4621], ["O", 0.5888, 0.2743, 0.0589], ["Ho", 0.7197, 0.2642, 0.1973], ["Ho", 0.0417, 0.289, 0.0307], ["O", 0.4639, 0.299, 0.8519], ["O", 0.781, 0.1533, 0.8111], ["Ta", 0.4589, 0.5243, 0.5901], ["O", 0.2913, 0.0235, 0.8131], ["O", 0.1792, 0.8199, 0.4418], ["O", 0.4316, 0.4916, 0.9651], ["O", 0.5577, 0.6446, 0.828], ["O", 0.5248, 0.0871, 0.8534], ["O", 0.8949, 0.8814, 0.2838], ["Ta", 0.1611, 0.9832, 0.5408], ["O", 0.8689, 0.9046, 0.0497], ["O", 0.4359, 0.1478, 0.6178], ["O", 0.389, 0.7275, 0.0403], ["Ta", 0.7675, 0.0189, 0.3393], ["Ta", 0.8454, 0.0192, 0.9215], ["Ho", 0.5175, 0.2317, 0.4547], ["O", 0.6489, 0.1334, 0.3388], ["O", 0.1474, 0.1144, 0.6513], ["O", 0.0948, 0.8904, 0.6623], ["O", 0.4187, 0.3878, 0.5174], ["O", 0.1274, 0.1719, 0.1814]]}, "structure_after_r2scan": {"lattice_angstrom": [[11.469, -0.0, -0.086], [-0.0, 11.219, 0.042], [-0.086, 0.042, 11.111]], "sites_fractional": [["Ta", 0.6349, 0.1977, 0.9268], ["O", 0.0615, 0.6177, 0.3523], ["Ta", 0.8522, 0.5985, 0.5863], ["O", 0.6897, 0.7548, 0.0264], ["O", 0.8458, 0.3331, 0.0415], ["O", 0.2104, 0.5313, 0.8606], ["Ta", 0.7856, 0.2886, 0.6926], ["Ho", 0.7381, 0.7059, 0.8421], ["Ta", 0.7739, 0.7897, 0.1586], ["Ta", 0.8337, 0.5003, 0.0514], ["Ta", 0.3776, 0.6498, 0.1754], ["Ta", 0.1517, 0.9431, 0.8319], ["Ta", 0.2132, 0.2302, 0.3207], ["O", 0.6162, 0.3614, 0.3443], ["O", 0.0146, 0.962, 0.4431], ["O", 0.2314, 0.5736, 0.1705], ["O", 0.7244, 0.0902, 0.0224], ["O", 0.0834, 0.799, 0.2141], ["Ho", 0.8892, 0.8893, 0.6518], ["O", 0.6846, 0.916, 0.243], ["O", 0.7714, 0.543, 0.4486], ["O", 0.6953, 0.6929, 0.2813], ["O", 0.6772, 0.3366, 0.8262], ["O", 0.5912, 0.4774, 0.6721], ["O", 0.1422, 0.3728, 0.5858], ["O", 0.7727, 0.8989, 0.8139], ["Ta", 0.0913, 0.2597, 0.6962], ["O", 0.4019, 0.7056, 0.6268], ["O", 0.7679, 0.9502, 0.4966], ["Ta", 0.5586, 0.4762, 0.8472], ["O", 0.8336, 0.4548, 0.6799], ["O", 0.2617, 0.2673, 0.7772], ["O", 0.8724, 0.1238, 0.253], ["O", 0.8889, 0.6578, 0.1502], ["O", 0.5001, 0.8613, 0.4584], ["Ta", 0.396, 0.1523, 0.7722], ["O", 0.3697, 0.2122, 0.318], ["O", 0.0262, 0.568, 0.5843], ["O", 0.5071, 0.5535, 0.2159], ["O", 0.6848, 0.5145, 0.9589], ["Ta", 0.3599, 0.7906, 0.4844], ["O", 0.3889, 0.4988, 0.7435], ["O", 0.8888, 0.586, 0.9154], ["O", 0.1377, 0.9554, 0.9932], ["Ho", 0.0216, 0.995, 0.1477], ["O", 0.1973, 0.7819, 0.8211], ["O", 0.5464, 0.6041, 0.4552], ["Ho", 0.3615, 0.6758, 0.8465], ["O", 0.1578, 0.3868, 0.3494], ["O", 0.9624, 0.1147, 0.0042], ["Ta", 0.1384, 0.5097, 0.4708], ["O", 0.9353, 0.2314, 0.6373], ["O", 0.3141, 0.938, 0.5593], ["O", 0.0838, 0.6935, 0.0041], ["O", 0.9798, 0.9812, 0.8144], ["O", 0.2313, 0.331, 0.0244], ["O", 0.1725, 0.1365, 0.4507], ["Ta", 0.6393, 0.5246, 0.3243], ["O", 0.2785, 0.5837, 0.492], ["O", 0.9099, 0.7111, 0.724], ["O", 0.0453, 0.3216, 0.8404], ["O", 0.9022, 0.7452, 0.484], ["Ta", 0.0211, 0.7978, 0.376], ["O", 0.0078, 0.4744, 0.1068], ["Ta", 0.072, 0.6305, 0.1505], ["Ta", 0.3031, 0.3975, 0.8966], ["O", 0.6862, 0.2488, 0.5758], ["O", 0.7488, 0.47, 0.2011], ["Ho", 0.0538, 0.6335, 0.8248], ["O", 0.7211, 0.7019, 0.6281], ["O", 0.3613, 0.7461, 0.3086], ["Ho", 0.664, 0.7781, 0.4567], ["O", 0.5933, 0.2758, 0.0635], ["Ho", 0.7255, 0.2657, 0.2006], ["Ho", 0.0421, 0.2869, 0.0378], ["O", 0.4613, 0.3032, 0.8552], ["O", 0.7817, 0.1518, 0.8116], ["Ta", 0.4549, 0.5247, 0.585], ["O", 0.3019, 0.0197, 0.8169], ["O", 0.1791, 0.8217, 0.4421], ["O", 0.426, 0.498, 0.9646], ["O", 0.5533, 0.6459, 0.8277], ["O", 0.5286, 0.0879, 0.8589], ["O", 0.8949, 0.8791, 0.2806], ["Ta", 0.1557, 0.9824, 0.5401], ["O", 0.872, 0.9019, 0.0498], ["O", 0.4392, 0.1501, 0.6187], ["O", 0.3862, 0.734, 0.036], ["Ta", 0.7745, 0.0194, 0.339], ["Ta", 0.8471, 0.0166, 0.92], ["Ho", 0.5198, 0.2274, 0.4521], ["O", 0.6553, 0.1324, 0.3391], ["O", 0.137, 0.0945, 0.6811], ["O", 0.0852, 0.8827, 0.6548], ["O", 0.4232, 0.3871, 0.5079], ["O", 0.127, 0.1664, 0.1916]]}, "run_times": ["r²SCAN and HSE06 on the channel's crystal in our DFT code (4 atoms): 11 s on 16 vCPUs (Intel Xeon).", "melt, quench and vibrations of the glass with PET-MAD, 6 runs (96 atoms): 1,197 to 1,975 s each on 4 vCPUs (AMD EPYC).", "r²SCAN relaxation of the glass in our DFT code, 6 runs (96 atoms): 202 to 640 s each on 16 vCPUs (AMD EPYC, Intel Xeon).", "levels of the glass in our DFT code, once with HSE06 and twice with dielectric-dependent PBE0, 6 runs (96 atoms): 179 to 404 s each on 16 vCPUs (AMD EPYC, Intel Xeon).", "melt and quench of the insulator on the channel with PET-MAD, 10 runs (273 atoms): 1,028 to 1,624 s each on 16 vCPUs (AMD EPYC).", "r²SCAN relaxation of the stack in our DFT code, 10 runs (363 atoms): 304 to 874 s each on 16 vCPUs (AMD EPYC, Intel Xeon)."]}